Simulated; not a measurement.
{"title": "A matched pair for the selective deposition of HfO₂: HfCl₄, with SiMe(NMe₂)₃ as the inhibitor, on W(110) and on Si₃N₄", "precursor": "HfCl₄ [hafnium tetrachloride]", "inhibitor": "SiMe(NMe₂)₃ [tris(dimethylamino)(methyl)silane]", "series": ["Selective deposition: HfCl₄ [hafnium tetrachloride], after each inhibitor, on two surfaces. The first is bare W(110), and the second is amorphous Si₃N₄ with 4.3 NH₂ and 4.3 NH per nm²"], "method": "Plane-wave PAW DFT, on periodic slabs. Learned potentials quenched any glass and proposed the poses and paths, and r²SCAN+rVV10 refined the lowest, so it gives the structures, bond lengths and charges. The other functionals' energies are single points on those structures, with hybrids only where the slab has a gap. A lower pose or path may exist, and only a few sorts of first reaction were searched. On a layer those were up to three sorts at what is left of the surface, and one attack on the inhibitor.", "known_errors": "Such calculations failed our test of whether they predict a measured selectivity. A kinetic rule, which we fixed beforehand, turned their energies into a call of growth on one surface, on the other, or with no selectivity. It was right for 22 of 50 published cases (44%), where always saying “no selectivity” is right for 25. Of the 25 selective cases it got 6 and had 3 backwards, and it called 9 of the other 25 selective. Where all the functionals agreed it was right for 19 of 38. On 24 further cases it got 11, as does that same guess. This tests the slabs, the energies and that rule together, and says nothing of any one energy's accuracy. The simpler comparisons of rates that are given here weren't tested themselves, and neither they nor the methods' agreement should be read as a forecast of whether or where a film grows. Each surface is one small, ideal patch, which is taken to stay as it is. A rate is that of the most reactive site that was found, however scarce, so a face with few such sites can seem as reactive as one with many. Steps, grain boundaries, dirt, later reactions, the precursor's decomposition in the gas and the growth of nuclei are left out, so a ratio of first steps' rates isn't a film's selectivity. This method's transition states missed our check against measurements: r²SCAN+rVV10 put 18 of 19, mostly of small molecules on silicon and metals, lower against the gas than experiments do, and was off by 0.38 eV on average (76% of their mean size, or 3.7 decades in a rate at 250 °C), and rev-vdW-DF2 by 0.30 eV (59%). A second check judged r²SCAN+rVV10's mean errors by pass marks that we fixed beforehand. Its measurements are mostly of small molecules, and its desorptions mostly of weakly bound ones, near 200 K. The 55 free-energy barriers to desorption from metals were 22% off, mostly too high, which passes, but is no better than guessing one value for all (rev-vdW-DF2 was 30% off, mostly too low, and misses). Without Au and Ag r²SCAN+rVV10's error is 32%, which would miss. The 31 on bare oxides and graphite were 18% off, which passes (rev-vdW-DF2 was 29% off, and misses). The 20 prefactors of desorption were 1.5 decades off, mostly too high, which only just passes, but is no better than guessing one value for all. The 16 free-energy barriers to a first reaction on metals were 26% off, mostly too low, which misses (rev-vdW-DF2 was 26% off, mostly too low, and misses). The 14 free-energy barriers to a layer's decomposition on metals were 51% off, mostly too high, which misses, and is no better than guessing one value for all (rev-vdW-DF2 was 50% off, and misses). The worst was four times too high, in a perfect layer that left its fragments no free site, and 3 more layers gave no value. The 10 chances that a precursor reacts at a collision were 4.2 decades off, too high in 8, which misses, and is no better than guessing one value for all (rev-vdW-DF2 was 4.0 decades off, too high in 8, and misses). About half of those references are our estimates from the dose that saturates a face, whereas the calculation is for its best site. The 12 chances that H₂ or CH₄ reacts at a collision with a metal were 1.6 decades off, too high in 12, which passes (rev-vdW-DF2 was 1.0 decades off, too high in 10, and passes). The 43 full layers' densities were 27% off, which misses. On metals the outcome was right for 42 of 43 molecules that react on heating, and 18 of 27 that leave whole, which misses. Another 5 of its slowest cases hadn't ended. No rate was checked for a precursor of Mo, Ru or Hf, on a native oxide, or for any precursor on a layer. The Si₃N₄ slab isn't in its lowest form. The values here count from the slab as it was prepared, unless they say otherwise.", "definitions": "Energies are electronic ones, in eV, with no zero-point term. A binding energy, a top and a reaction energy count from the surface and the molecule apart, and are negative where they lie lower. A reaction's top is its highest saddle, or what stands in for one, and its products may lie higher still. Its barrier is that top above the whole molecule's bound state, as it's given. No barrier was searched between that state and the gas or a path's start, so the desorption barrier is taken as the binding's size. A reaction's values are those of the site where its path was followed, and its product may lie lower at another. A table of the fastest reaction's rates takes each method's own fastest at each temperature. But on a layer each reaction's way in from the gas was followed too, and gives the top where it's the harder step. A layer's loss counts from the intact layer, with any co-reactant apart. It's that of one of the better-held molecules, so a weaker one may go sooner, and the last ones later. A method that has no value for it is given r²SCAN+rVV10's in the fates. Those and the uptakes are a freshly dosed layer's, before any co-reactant. A star marks what is bound to the surface, and ·H a molecule or ligand that has taken up a hydrogen.", "rates": {"about": "Rates are by transition-state theory, from each named method's energies on r²SCAN+rVV10's structures, with a value for each temperature. The spread is the range of the methods' logarithms. rev-vdW-DF2 and optB88-vdW are close kin, so their agreement shows little. Gases are ideal, with their translation, rigid rotation, symmetry number and spin. Calculated vibrations are r²SCAN+rVV10's harmonic ones, of the whole molecule and of the surface's light atoms that it engages. A small imaginary one counts as real, and any under 50 cm⁻¹ is raised to that. Vibrations from the clean face are r²SCAN+rVV10's harmonic ones for the same sort of state without the inhibitor, so they leave out any entropy that crowding takes. Estimated vibrations come from a rule of ours, which turns a gas's rigid motions into soft vibrations and is fitted to calculated ones, so their prefactors are only typical ones. On 919 calculated states, most of them outside that fit, it misses the free energy's thermal part by 12% on average (about 13-fold in a rate at 280 °C), and by far more with bulky ligands, so it's shifted to match a like calculated state where there is one. Every site is taken to cover 0.2 nm², to match the calculated one, to ignore its neighbours and to trap each molecule that strikes it while it's empty. Desorption follows from that by detailed balance. “At once” marks a constant over kT/h, about 10¹³ s⁻¹, where this theory fails and no spread is given. A reaction's rate is how fast an unreacted site is converted for good, if that were its only reaction. A product can fall back until its by-product leaves, or until a further step uses it up, which is assumed to take a second. Only the time that a site spends unreacted is counted, so a rate can exceed that step's. An H atom that splits off an arriving molecule on a metal is assumed not to return. The rate includes the wait for a molecule, so it can't exceed the collisions, and methods that all reach that limit may still differ on the barrier. Tunnelling, other conformers and a weakly bound molecule's free gliding are left out, so the spread isn't the whole error. These are single steps on an ideal face, and not rates of growth.", "celsius": [150, 250, 350], "pressures_Pa": {"precursor": 10, "inhibitor": 100}}, "surfaces": {"W(110)": {"is": "bare W(110)", "work_function_eV": {"r²SCAN+rVV10": 4.99}}, "Si₃N₄": {"is": "amorphous Si₃N₄ with 4.3 NH₂ and 4.3 NH per nm²", "note": "This is one patch of 1.2 nm² of one glass, whose sites differ from each other and from other patches'. Its top has tetrahedra that share an edge, which may be unusually reactive.", "slab's_band_edges_from_the_vacuum_eV": {"r²SCAN+rVV10": {"highest_filled": -4.53, "lowest_empty": -0.76}, "HSE06-D3(BJ)": {"highest_filled": -5.15, "lowest_empty": -0.75}}}}, "precursor_on_the_clean_surfaces": {"W(110)": {"cell": "1.13 nm², 64 atoms before the gas, 3×3 k-points and 510 eV", "whole_molecule": {"held_by": "4 bonds between its Hf and the face's W and 3 bonds between its Cl and the face's W", "shortest_distances_Å": {"its Hf to the face's W": 2.76, "its Cl to the face's W": 2.51}, "its_most_stretched_bond": "Hf–Cl, by 10%", "bader_charge_of_the_bound_molecule_e": -0.65, "binding_energy_eV": {"r²SCAN+rVV10": -3.09, "rev-vdW-DF2": -2.74, "optB88-vdW": -2.7, "spread": "0.39 eV (13%)"}, "vibrations": "calculated", "desorption": {"log10_prefactor_per_second_at_250_C": 17.4, "log10_rate_constant_per_second": {"r²SCAN+rVV10": [-18.1, -11.3, -6.7], "rev-vdW-DF2": [-14.0, -8.0, -3.9], "optB88-vdW": [-13.5, -7.6, -3.6], "spread": [4.6, 3.7, 3.1]}}}, "fastest_reaction_by_r²SCAN+rVV10_at_250_C": {"equation": "HfCl₄ → HfCl₃* + Cl*", "doubts": ["Some of these results are doubtful; see the notes after them."], "sort": "scission of its Hf–Cl bond", "lengths_at_its_top_Å": {"Hf–Cl, parting": 3.27}, "bader_charge_of_the_gas's_atoms_at_its_end_e": -1.16, "barrier_eV": {"r²SCAN+rVV10": 0.07, "rev-vdW-DF2": 0.12, "optB88-vdW": 0.26, "spread": "0.19 eV"}, "top_eV": {"r²SCAN+rVV10": -3.02, "rev-vdW-DF2": -2.62, "optB88-vdW": -2.44, "spread": "0.58 eV (19%)"}, "reaction_energy_eV": {"rev-vdW-DF2": -2.66, "optB88-vdW": -2.48}, "vibrations": "calculated", "log10_prefactor_per_second_at_250_C": 12.2, "notes_on_the_results": {"doubts": ["By r²SCAN+rVV10 at 250 °C its product mostly falls back, so its rate rests on the assumed further step, and would be higher if that is quicker, as when its parts move apart on the metal or one of them desorbs."]}}, "log10_rate_of_the_fastest_reaction_per_site_per_second": {"r²SCAN+rVV10": [-0.8, -0.7, -0.6], "rev-vdW-DF2": [-1.3, -1.1, -1.0], "optB88-vdW": [-3.1, -2.6, -2.2], "spread": [2.3, 1.9, 1.6]}}, "Si₃N₄": {"cell": "1.16 nm², 105 atoms before the gas, 1×1 k-points and 510 eV", "whole_molecule": {"held_by": "2 bonds between its Hf and the face's N and 1 hydrogen bond between its Cl and the face's H", "shortest_distances_Å": {"its Hf to the face's N": 2.32, "its Cl to the face's H": 2.37}, "its_most_stretched_bond": "Hf–Cl, by 7%", "bader_charge_of_the_bound_molecule_e": -0.2, "binding_energy_eV": {"r²SCAN+rVV10": -2.08, "rev-vdW-DF2": -1.84, "optB88-vdW": -2.03, "HSE06-D3(BJ)": -2.35, "ωB97M-V": -2.29, "spread": "0.51 eV (25%)"}, "vibrations": "calculated", "desorption": {"log10_prefactor_per_second_at_250_C": 17.7, "log10_rate_constant_per_second": {"r²SCAN+rVV10": [-5.6, -1.1, 1.9], "rev-vdW-DF2": [-2.8, 1.1, 3.8], "optB88-vdW": [-5.0, -0.7, 2.3], "HSE06-D3(BJ)": [-8.9, -3.8, -0.3], "ωB97M-V": [-8.2, -3.2, 0.1], "spread": [6.1, 4.9, 4.1]}}}, "fastest_reaction_by_r²SCAN+rVV10_at_250_C": {"equation": "N–H* + HfCl₄ → N–HfCl₃* + HCl", "sort": "exchange of its Cl with the face's N–H", "lengths_at_its_top_Å": {"N–H, parting": 1.52, "Hf–Cl, parting": 4.18, "Hf–N, forming": 2.13}, "barrier_eV": {"r²SCAN+rVV10": 0.79, "rev-vdW-DF2": 0.77, "optB88-vdW": 0.8, "HSE06-D3(BJ)": 0.85, "ωB97M-V": 0.97, "spread": "0.20 eV (25%)"}, "top_eV": {"r²SCAN+rVV10": -1.29, "rev-vdW-DF2": -1.07, "optB88-vdW": -1.22, "HSE06-D3(BJ)": -1.5, "ωB97M-V": -1.33, "spread": "0.43 eV (33%)"}, "reaction_energy_with_the_by_product_in_the_gas_eV": {"r²SCAN+rVV10": -0.81, "rev-vdW-DF2": -0.64, "optB88-vdW": -0.76, "HSE06-D3(BJ)": -1.02, "ωB97M-V": -0.99, "spread": "0.38 eV (47%)"}, "desorption_barrier_of_the_by_product_eV": {"r²SCAN+rVV10": 0.48, "rev-vdW-DF2": 0.44, "optB88-vdW": 0.48, "HSE06-D3(BJ)": 0.49, "ωB97M-V": 0.37, "spread": "0.12 eV (25%)"}, "vibrations": "calculated", "log10_prefactor_per_second_at_250_C": 12.0}, "log10_rate_of_the_fastest_reaction_per_site_per_second": {"r²SCAN+rVV10": [2.4, 4.0, 4.1], "rev-vdW-DF2": [3.1, 4.1, 4.1], "optB88-vdW": [2.3, 4.0, 4.1], "HSE06-D3(BJ)": [1.6, 3.9, 4.1], "ωB97M-V": [1.7, 3.7, 4.0], "spread": [1.5, 0.4, 0.1]}}}, "inhibitor_on_the_clean_surfaces": {"W(110)": {"cell": "1.13 nm², 64 atoms before the gas, 3×3 k-points and 510 eV", "whole_molecule": {"held_by": "3 bonds between its N and the face's W", "shortest_distances_Å": {"its N to the face's W": 2.3}, "its_most_stretched_bond": "Si–N, by 8%", "bader_charge_of_the_bound_molecule_e": -0.33, "binding_energy_eV": {"r²SCAN+rVV10": -1.98, "rev-vdW-DF2": -1.6, "optB88-vdW": -1.55, "spread": "0.43 eV (22%)"}, "vibrations": "calculated", "desorption": {"log10_prefactor_per_second_at_250_C": 21.8, "log10_rate_constant_per_second": {"r²SCAN+rVV10": [-0.9, 3.4, 6.4], "rev-vdW-DF2": [3.6, 7.1, 9.4], "optB88-vdW": [4.3, 7.6, 9.9], "spread": [5.2, 4.2, 3.5]}}}, "fastest_reaction_by_r²SCAN+rVV10_at_250_C": {"equation": "SiMe(NMe₂)₃ → SiMe(NMe₂)₂* + NMe₂*", "doubts": ["Some of these results are doubtful; see the notes after them."], "sort": "scission of its Si–NMe₂ bond", "lengths_at_its_top_Å": {"Si–N, parting": 2.11}, "bader_charge_of_the_gas's_atoms_at_its_end_e": -1.01, "barrier_eV": {"r²SCAN+rVV10": 0.05, "rev-vdW-DF2": 0.05, "optB88-vdW": 0.11, "spread": "0.06 eV"}, "top_eV": {"r²SCAN+rVV10": -1.93, "rev-vdW-DF2": -1.56, "optB88-vdW": -1.43, "spread": "0.50 eV (26%)"}, "reaction_energy_eV": {"r²SCAN+rVV10": -3.87, "rev-vdW-DF2": -3.42, "optB88-vdW": -3.35, "spread": "0.52 eV (13%)"}, "vibrations": "calculated", "log10_prefactor_per_second_at_250_C": 12.4, "notes_on_the_results": {"doubts": ["Its reaction energy is that of a lower form of the product, to which no way was calculated."]}}, "log10_rate_of_the_fastest_reaction_per_site_per_second": {"r²SCAN+rVV10": [5.3, 5.2, 5.2], "rev-vdW-DF2": [5.3, 5.2, 5.2], "optB88-vdW": [5.3, 5.2, 5.2], "spread": [0.0, 0.0, 0.0]}, "other_reactions": [{"equation": "SiMe(NMe₂)₃ → C₇H₂₀N₃Si* + H*, by C–H scission", "doubts": ["Some of these results are doubtful; see the notes after them."], "r²SCAN+rVV10": {"top_eV": -1.53, "reaction_energy_eV": -2.82}, "notes_on_the_results": {"doubts": ["Another proposed path, which might be lower, came to nothing in DFT.", "Its reaction energy is that of a lower form of the product, to which no way was calculated."]}}]}, "Si₃N₄": {"cell": "1.16 nm², 105 atoms before the gas, 1×1 k-points and 510 eV", "whole_molecule": {"held_by": "1 hydrogen bond between its N and the face's H", "shortest_distances_Å": {"its N to the face's H": 2.19}, "bader_charge_of_the_bound_molecule_e": 0.0, "binding_energy_eV": {"r²SCAN+rVV10": -0.81, "rev-vdW-DF2": -0.7, "optB88-vdW": -0.95, "HSE06-D3(BJ)": -0.88, "ωB97M-V": -0.88, "spread": "0.25 eV (31%)"}, "vibrations": "calculated", "desorption": {"log10_prefactor_per_second_at_250_C": 18.4, "log10_rate_constant_per_second": {"r²SCAN+rVV10": [10.1, 11.7, 12.8], "rev-vdW-DF2": [11.4, 12.8, "at once"], "optB88-vdW": [8.4, 10.4, 11.6], "HSE06-D3(BJ)": [9.2, 11.0, 12.2], "ωB97M-V": [9.2, 11.0, 12.2], "spread": [3.0, 2.4, null]}}}, "fastest_reaction_by_r²SCAN+rVV10_at_250_C": {"equation": "N–H* + SiMe(NMe₂)₃ → N–SiMe(NMe₂)₂* + HNMe₂", "sort": "exchange of its NMe₂ with the face's N–H", "lengths_at_its_top_Å": {"N–H, parting": 1.76, "H–N, forming": 1.05, "Si–N, forming": 2.56}, "barrier_eV": {"r²SCAN+rVV10": 1.56, "rev-vdW-DF2": 1.48, "optB88-vdW": 1.51, "HSE06-D3(BJ)": 1.56, "ωB97M-V": 1.58, "spread": "0.10 eV (6%)"}, "top_eV": {"r²SCAN+rVV10": 0.75, "rev-vdW-DF2": 0.78, "optB88-vdW": 0.56, "HSE06-D3(BJ)": 0.68, "ωB97M-V": 0.7, "spread": "0.22 eV (29%)"}, "reaction_energy_with_the_by_product_in_the_gas_eV": {"r²SCAN+rVV10": -0.58, "rev-vdW-DF2": -0.49, "optB88-vdW": -0.66, "HSE06-D3(BJ)": -0.73, "ωB97M-V": -0.64, "spread": "0.24 eV (41%)"}, "desorption_barrier_of_the_by_product_eV": {"r²SCAN+rVV10": 0.48, "rev-vdW-DF2": 0.43, "optB88-vdW": 0.55, "HSE06-D3(BJ)": 0.49, "ωB97M-V": 0.5, "spread": "0.12 eV (25%)"}, "vibrations": "calculated", "log10_prefactor_per_second_at_250_C": 10.7}, "log10_rate_of_the_fastest_reaction_per_site_per_second": {"r²SCAN+rVV10": [-12.8, -10.9, -9.5], "rev-vdW-DF2": [-13.1, -11.1, -9.8], "optB88-vdW": [-10.4, -9.0, -7.9], "HSE06-D3(BJ)": [-11.9, -10.2, -8.9], "ωB97M-V": [-12.1, -10.3, -9.1], "spread": [2.7, 2.1, 1.9]}}}, "inhibitor_layers": {"W(110)": {"form": "a layer of SiC₅H₁₅N₂ and C₂H₆N from SiMe(NMe₂)₃, held by Si–W and N–W bonds (SiMe(NMe₂)₃ → SiC₅H₁₅N₂* + C₂H₆N*)", "molecules_in_the_cell": 2, "molecules_per_nm2": 1.3, "height_Å": 4.7, "bonds_to_the_face_of_its_largest_fragment": {"Si–W": {"for_each_molecule": 1.5, "mean_Å": 2.61}, "N–W": {"for_each_molecule": 2.0, "mean_Å": 2.32}}, "share_of_the_face_hidden_from_above": 0.91, "widest_opening_from_above_Å": 1.6, "widest_opening_with_one_missing_Å": 6.8, "energy_of_adding_the_first_eV": {"r²SCAN+rVV10": -3.89, "rev-vdW-DF2": -3.51, "optB88-vdW": -3.45, "spread": "0.44 eV (11%)"}, "loss_by_heat": {"equation": "C₅H₁₅N₂Si* → CH₃* + C₄H₁₂N₂Si*", "doubts": ["Some of these results are doubtful; see the notes after them."], "top_eV": {"r²SCAN+rVV10": 1.2, "rev-vdW-DF2": 1.13, "optB88-vdW": 1.16, "spread": "0.07 eV (6%)"}, "reaction_energy_eV": {"r²SCAN+rVV10": 1.14, "rev-vdW-DF2": 1.05, "optB88-vdW": 1.06, "spread": "0.09 eV (8%)"}, "vibrations": "calculated and estimated", "log10_rate_of_crossing_its_top_per_molecule_per_second": {"r²SCAN+rVV10": [-1.1, 1.6, 3.4], "rev-vdW-DF2": [-0.2, 2.3, 4.0], "optB88-vdW": [-0.5, 2.0, 3.8], "spread": [0.9, 0.7, 0.6]}, "notes_on_the_results": {"doubts": ["By r²SCAN+rVV10 at 250 °C its product mostly falls back, so its rate of crossing is an upper limit on its decomposing by this path.", "A stretch of its way has no located saddle, and a higher one may lie there.", "In C₅H₁₅N₂Si* → CH₃* + C₄H₁₂N₂Si* nothing was followed to the gas. Its products lie where the path ended, which may be far above their lowest places. So the molecule may decompose nearly as fast as it crosses that top.", "Its molecules also rest on the face by a fully bonded N, O or S. Scissions at that atom weren't searched, so the layer may go far sooner than this."]}}}, "Si₃N₄": {"no_layer": "No layer was built, since by r²SCAN+rVV10 the whole molecule leaves within a second even at 100 °C, and no reaction that was found would leave a lasting product within an hour at 1 kPa and up to 400 °C."}}, "precursor_on_a_full_layer": {"W(110)": {"note": "These take the layer as given, though r²SCAN+rVV10 doesn't show it to stay at 250 or 350 °C.", "cell": "1.48 nm², with 148 atoms in the slab and its layer, 2×2 k-points and a cutoff of 510 eV", "whole_molecule": {"held_by": "no bond or hydrogen bond, going by distances", "shortest_distances_Å": {"its Hf to an inhibitor's H": 3.02}, "height_of_its_Hf_above_the_undisturbed_layer's_highest_heavy_atom_Å": 2.6, "bader_charge_of_the_bound_molecule_e": -0.06, "binding_energy_eV": {"r²SCAN+rVV10": -0.48, "rev-vdW-DF2": -0.4, "optB88-vdW": -0.58, "spread": "0.18 eV (37%)"}, "vibrations": "estimated", "desorption": {"log10_prefactor_per_second_at_250_C": 16.5, "log10_rate_constant_per_second": {"r²SCAN+rVV10": [12.1, 13.0, "at once"], "rev-vdW-DF2": ["at once", "at once", "at once"], "optB88-vdW": [10.9, 12.0, 12.7]}}}, "fastest_reaction_by_r²SCAN+rVV10_at_250_C": {"doubts": ["Its way in between the inhibitors wasn't followed all the way from the gas, and may have a higher point.", "Some of these results are doubtful; see the notes after them."], "sort": "scission of its Hf–Cl bond", "lengths_at_its_top_Å": {"Hf–Cl, parting": 3.35}, "barrier_eV": {"r²SCAN+rVV10": 0.59, "rev-vdW-DF2": 0.74, "optB88-vdW": 0.86, "spread": "0.27 eV (46%)"}, "top_eV": {"r²SCAN+rVV10": 0.12, "rev-vdW-DF2": 0.34, "optB88-vdW": 0.28, "spread": "0.22 eV (183%)"}, "vibrations": "from the clean face and estimated", "log10_prefactor_per_second_at_250_C": 11.3, "notes_on_the_results": {"doubts": ["A constrained structure stands in for its transition state, so its rate is rough.", "Its top is a structure with its reacting bonds held near the proposed lengths, since DFT's own scan from there met no smooth crest (a tenth of such scans rose by over 0.2 eV and then fell).", "Its product is a neutral HfC₂H₆NCl₃ with no bond to the face or the layer, which could desorb. That wasn't calculated, so its rate isn't that of anything's staying, and leaves out any escape before that product falls back.", "The search moved inhibitors by up to 2.7 Å across the face, and the energies include that. No barrier to those moves was calculated, so the layer may block more than this shows.", "Other bonds changed too, or an inhibitor was pushed up, and the energies include that."]}}, "log10_rate_of_the_fastest_reaction_per_site_per_second": {"r²SCAN+rVV10": [-3.7, -3.3, -3.4], "rev-vdW-DF2": [-6.3, -5.4, -4.8], "optB88-vdW": [-5.6, -4.8, -4.2], "spread": [2.6, 2.1, 1.4]}, "other_reactions": [{"equation": "[C₂H₆N]* + HfCl₄ → Cl* + [C₂H₆N]HfCl₃, where the inhibitor's group is in square brackets", "doubts": ["Some of these results are doubtful; see the notes after them."], "r²SCAN+rVV10": {"top_eV": 1.1, "reaction_energy_with_the_by_product_in_the_gas_eV": -0.58}, "notes_on_the_results": {"doubts": ["Its saddle wasn't followed down to the reactants and the products.", "The surface without what leaves was built afresh from the undisturbed layer, which gave a lower form than the search's own. No path to that form was searched."]}}]}}, "precursor_on_a_layer_with_one_molecule_missing": {"W(110)": {"note": "These take the layer as given, though r²SCAN+rVV10 doesn't show it to stay at 250 or 350 °C.", "cell": "1.48 nm², with 116 atoms in the slab and its layer, 2×2 k-points and a cutoff of 510 eV", "not_searched": ["No further reaction was searched, since in the learned potential the precursor reacts freely with the face itself."], "whole_molecule": {"held_by": "bonding of its Hf to the face's W and bonding of its Cl to the face's W", "shortest_distances_Å": {"its Cl to the face's W": 2.62, "its Hf to the face's W": 2.54}, "height_of_its_Hf_above_the_undisturbed_layer's_highest_heavy_atom_Å": -1.4, "bader_charge_of_the_bound_molecule_e": -0.97, "binding_energy_eV": {"r²SCAN+rVV10": -3.25, "rev-vdW-DF2": -2.86, "optB88-vdW": -2.94, "spread": "0.39 eV (12%)"}, "vibrations": "estimated", "desorption": {"log10_prefactor_per_second_at_250_C": 18.3, "log10_rate_constant_per_second": {"r²SCAN+rVV10": [-19.6, -12.4, -7.5], "rev-vdW-DF2": [-15.1, -8.7, -4.4], "optB88-vdW": [-16.0, -9.4, -5.0], "spread": [4.5, 3.7, 3.1]}}}, "fastest_reaction_by_r²SCAN+rVV10_at_250_C": {"equation": "HfCl₄ → its products* (Hf–Cl parted)", "doubts": ["Some of these results are doubtful; see the notes after them."], "sort": "the reaction of a pose as DFT relaxed it", "reaction_energy_eV": {"r²SCAN+rVV10": -3.01, "rev-vdW-DF2": -2.66, "optB88-vdW": -2.65, "spread": "0.36 eV (12%)"}, "vibrations": "estimated", "notes_on_the_results": {"doubts": ["No barrier was found on the path to its product. By r²SCAN+rVV10 at 250 °C its product mostly falls back, so its rate rests on the assumed further step, and would be higher if that is quicker.", "That nothing hinders its way from the gas is the learned potential's finding alone."]}}, "log10_rate_of_the_fastest_reaction_per_site_per_second": {"r²SCAN+rVV10": [-2.8, -2.2, -1.8], "rev-vdW-DF2": [-2.5, -1.9, -1.5], "optB88-vdW": [-3.4, -2.7, -2.2], "spread": [0.9, 0.8, 0.7]}, "other_reactions": [{"equation": "HfCl₄ → HfCl₃* + Cl*", "r²SCAN+rVV10": {"top_eV": -2.89, "reaction_energy_eV": -2.98}, "notes_on_the_results": {"doubts": ["At 250 °C its product mostly falls back."]}}]}}, "comparison": {"about": "These are calculated steps on ideal slabs, and no forecast of whether or where a film grows, even where the methods agree. A rule that we built on such steps called 22 of 50 published cases of selective deposition rightly (44%), where always saying “no selectivity” gets 25. What follows comes from the same states as the rates above. The precursor's uptake is how often an empty site gains it for at least a second. Where the bound molecule stays that long, every collision is assumed to count, less any that a calculated saddle before that state turns back. Otherwise it's the collisions times the chance of its likeliest reaction that leaves its central atom there. It has a range where a product can fall back or carry that atom off, or where the whole molecule, if it ignored its neighbours, would fill most sites but leaves within a second, as the further step that uses that state up takes a second or no time. Where r²SCAN+rVV10 has a by-product leave within that second, its calculated exit is the further step, and gives no range. By our own criterion the inhibitor stays where a lone molecule takes the layer's form within 100 s at 100 Pa, and then can't return to the gas within a second. A form that loses an H to a metal, or an acidic one to a bare metallic nitride's N or a metal's adsorbed O (whose hop to the metal is assumed), stays instead unless it's over 0.2 eV uphill in free energy, with that H adsorbed or gone as H₂ at 0.1 Pa, and always where we lack the H's energy. The layer is then taken to be complete, unless heat removes one of its molecules, or takes one over the top of a scission on a metal (other than a β hydrogen's), within a second, which may only thin it, and the precursor then has no rate. Nor has it where a form that wouldn't last crosses such a top, or loses one of two fragments other than H, sooner than it returns to the gas. Otherwise, where no form stays the surface is taken to be clean, though a few molecules may still break there, and where only another form does, whose layer wasn't calculated, the precursor has no rate. A layer is full by our own cut-off on what a further molecule gains, and a missing molecule's site is as it was before the inhibitor came. Further bonds, cross-links and reactions of a molecule's leftover ligands are left out, and only a few sorts of loss were searched. A form that has given off a by-product is assumed not to return, though on a hydroxylated oxide it might, by taking a neighbouring OH's proton.", "the_inhibitor's_fate": {"W(110)": {"note": "These leave out a possible way of decomposing, which wasn't searched.", "r²SCAN+rVV10": ["stays", "may decompose", "thins or decomposes"], "rev-vdW-DF2": ["stays", "thins or decomposes", "thins or decomposes"], "optB88-vdW": ["stays", "may decompose", "thins or decomposes"]}, "Si₃N₄": {"r²SCAN+rVV10": ["reacts too slowly to stay", "reacts too slowly to stay", "reacts too slowly to stay"], "rev-vdW-DF2": ["reacts too slowly to stay", "reacts too slowly to stay", "reacts too slowly to stay"], "optB88-vdW": ["reacts too slowly to stay", "reacts too slowly to stay", "reacts too slowly to stay"], "HSE06-D3(BJ)": ["reacts too slowly to stay", "reacts too slowly to stay", "reacts too slowly to stay"], "ωB97M-V": ["reacts too slowly to stay", "reacts too slowly to stay", "reacts too slowly to stay"]}}, "log10_of_the_precursor's_uptake_on_W(110)_over_that_on_Si₃N₄": {"without the inhibitor": {"r²SCAN+rVV10": [0.0, 0.0, 0.0], "rev-vdW-DF2": [0.0, 0.0, 0.0], "optB88-vdW": [0.0, 0.0, 0.0], "spread": [0.0, 0.0, 0.0]}}, "at_250_C": {"the inhibitor": "By r²SCAN+rVV10, on W(110) the inhibitor may decompose, and on Si₃N₄ it reacts too slowly to stay. On W(110) heat breaks up a better-held molecule of the layer in very roughly 10^-2 s (C₅H₁₅N₂Si* → CH₃* + C₄H₁₂N₂Si*, +1.1 eV), though its fragments lie so high, where its path ended, that they would nearly always rejoin. What that leaves can differ from the calculated gap.", "without the inhibitor": "By r²SCAN+rVV10, on W(110) the precursor binds by 3.1 eV and stays, and is assumed to be taken up at every collision, which is an upper limit, as any barrier on its way in is left out. On Si₃N₄ the precursor binds by 2.1 eV and stays, and is assumed to be taken up at every collision, which is an upper limit, as any barrier on its way in is left out. Its calculated uptake is within tenfold on the two by all 3 methods. It's over 1 s⁻¹ on both by all 3 methods."}}}